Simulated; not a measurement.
{"formula": "LiEuPS4", "space_group": "I4_1/acd", "property": "effective masses", "method": {"name": "r²SCAN without spin–orbit coupling or phonons, as the bare bands' conductivity masses, averaged over each edge's carriers at 300 K", "program": "The DFT code and BoltzTraP2 26.3.1", "known_error": "We have no test on magnets or on bands as narrow as its holes', whose masses depend strongly on the functional, and whose real carriers often hop as small polarons."}, "notes": ["A carrier's mass is the harmonic mean over directions.", "The distance to the next band is the least at one k-point, among the states within 0.1 eV of the edge.", "A density-of-states mass is that of one band with both spins which would hold as many carriers.", "Spin–orbit coupling on its heavy atoms can change the masses markedly.", "Spin–orbit coupling splits a degenerate valence top, and can make the holes' density-of-states mass lighter.", "The moments are held in their order, which a real crystal may have lost at 300 K. Another order, even of nearly the same energy, can halve or double a heavy mass.", "Values are capped at 50 mₑ. A heavier mass is only rough, and the interpolation's noise can make it far too light.", "r²SCAN puts europium's filled 4f states too high, so the holes here may be theirs where a real crystal's aren't.", "Coordinates of k are in the reciprocal axes of the conventional cell.", "The remaining notes are on the crystal's structure and ground state.", "r²SCAN can make the volume of a compound of divalent Eu 5% too small.", "r²SCAN puts europium's filled 4f states too high, so the real gap may be much wider than r²SCAN's.", "r²SCAN can choose the wrong magnetic order, or give one to a crystal that really has none."], "caution": "Some of these results are doubtful; see the notes after them.", "values": {"electron_mass_mₑ": 1.9, "electron_masses_by_direction_mₑ": {"in the ab plane": 1.5, "along c": 4.2}, "electron_density_of_states_mass_mₑ": 2.2, "effective_density_of_conduction_states_at_300_K_per_cm3": 8.2e+19, "conduction_bottom_at": "zone-boundary point k = (0, 0, 1)", "distance_to_the_next_conduction_band_of_its_spin_eV": 0.0, "distance_to_the_conduction_bottom_of_the_other_spin_eV": 0.07, "hole_mass_mₑ": "over 50", "hole_masses_by_direction_mₑ": {"in the ab plane": "over 50", "along c": "over 50"}, "hole_density_of_states_mass_mₑ": 29, "effective_density_of_valence_states_at_300_K_per_cm3": 4e+21, "valence_top_at": "zone-boundary point k = (0, 0, 1)", "distance_to_the_next_valence_band_of_its_spin_eV": 0.0, "distance_to_the_valence_top_of_the_other_spin_eV": 2.67}, "structure": {"origin_choice": 2, "cell": {"a": 11.451, "c": 19.928}, "sites": [["Li", "16e", 0.2168, 0, 0.25], ["Eu", "8a", 0, 0.25, 0.375], ["Eu", "8b", 0, 0.25, 0.125], ["P", "16e", 0.4658, 0, 0.25], ["S", "32g", 0.0669, 0.0027, 0.3347], ["S", "32g", 0.101, 0.1162, 0.5025]], "relaxed_in": "r²SCAN", "starting_structure": "a measured one from the Crystallography Open Database"}, "ground_state": {"method": "r²SCAN", "program": "dft", "energy_above_hull_meV_per_atom": 0, "magnetic_order": "ferromagnetic", "kind_of_order_is_decided_in_this_method": false}, "notes_on_the_results": {"notes": ["Two bands of one spin meet at the conduction bottom, to within 5 meV.", "Holes, whose edge lies at the zone-boundary point k = (0, 0, 1): 440 mₑ in the ab plane and 480 along c, with a harmonic mean of 450. Their density-of-states mass, that of one band with both spins which would hold as many carriers as all their valleys do, is 29.5 mₑ. Two bands of one spin meet at the edge, to within 5 meV. The other spin's edge lies about 2.67 eV lower.", "The gap of these bands, 0.65 eV, is well under HSE06's, 2.51, so their edges may be other states than the real ones, or have other shapes.", "The remaining notes are on the crystal's structure and ground state.", "The magnetic order is undecided, since the lowest states are too close to rank with confidence."]}, "run_times": {"this_property": ["r²SCAN single point with band energies, 7 runs (56 atoms, 32 k-points, spin-polarised): from 58 s (bands at 12 k-points) to 9.4 min (bands at 160 k-points) on 16 vCPUs (AMD EPYC), summing to 39 min.", "BoltzTraP2, band interpolation and Boltzmann transport (56 atoms, 67 bands, 251 irreducible k-points): 10 s on 4 vCPUs (AMD EPYC).", "Together these used 10 vCPU-hours."]}}